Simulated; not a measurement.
{"material": "Pm-3m YPd₃(111) on I-4 Ti₃Ge(101)", "family": "joints between two conductors", "design": {"substrate": "Ti3Ge", "film": "YPd3", "fit": 1}, "method": "One abrupt interface between two stoichiometric slabs in vacuum, at 0 K, with the film strained to the substrate. Indices are on the axes of each space group's standard setting. Each crystal was relaxed beforehand in r²SCAN+rVV10 in VASP. The learned potential PET-MAD ranked its faces and endings, and with D3 chose the arrangement, and but for magnetic metals and some other magnets set the film's thinning and inner displacements and each slab's far face, which DFT holds as they are. r²SCAN+rVV10 in our DFT code (PAW, 480 eV, dipole correction) relaxed up to 6 Å on each side of the interface, and the same atoms of each slab alone, for up to three pairs of endings. The values are those of the pair with the highest work of separation less the cost of its two cuts, which is the potential's less what the bare slabs gain in DFT.", "check_against_measurements": {"summary": "The works were compared with published values for 30 pairs. The 6 pairs of solid elements, whose values rest on estimated surface energies, were 0.27 J/m² off (root mean square), but the 24 of a metal on a carbide, nitride or boride, mostly measured as liquid drops and then raised by 28% (the median by which the solid metals' calculated surface energies exceed their liquids' measured surface tensions), were 1.3 J/m² too high on average, and their differences hardly beat predicting none (1.15 against 1.26 J/m²). The work functions of 41 faces, nearly all of elements, were 0.31 eV off, and 0.11 eV too low on average. Works between other compounds, and the distance, are unchecked. About a fifth of the library was added after this comparison: most of its magnets, ordered alloys and semimetals, every crystal of over 24 atoms, and those with Pr, Nd or a noble gas.", "properties": {"work of separation": {"bar": "missed, with an error in a change of 1.18 J/m², against a bar of 0.45 and 1.44 for predicting no change", "least_change_taken_as_resolved": "1.45 J/m²"}, "contact potential": {"bar": "missed, with an error in a change of 0.41 eV, against a bar of 0.30 and 0.82 for predicting no change", "least_change_taken_as_resolved": "0.45 eV"}}}, "warnings": ["Nothing tests how far the two crystals would react in time, or whether this interface could be grown. Other faces, endings or oxygen contents can give very different values."], "caution": "Some of these results are doubtful; see the notes after them.", "substrate": {"formula": "Ti3Ge", "space_group": "I-4", "lattice_lengths_A": [10.184, 10.184, 5.129], "face": "(101)", "cells_in_the_ending": 1, "outer_planes_before_relaxing": "Ti₂, TiGe at 0.8 Å, Ti₂Ge at 1.3 Å, Ti at 1.8 Å", "on_the_relaxed_bare_face": "each element's outermost atom lies at a depth of 0.0 Å for Ti and 0.3 Å for Ge", "bare_work_function_eV": 3.73}, "film": {"formula": "YPd3", "space_group": "Pm-3m", "lattice_lengths_A": [4.083, 4.083, 4.083], "face": "(111)", "cells_in_the_ending": 1, "outer_planes_before_relaxing": "YPd₃, YPd₃ at 2.4 Å", "on_the_relaxed_bare_face": "each element's outermost atom lies at a depth of 0.0 Å for Y and 0.1 Å for Pd", "note": "The lattice lengths are the unstrained crystal's, and the bare levels the strained film's.", "bare_work_function_eV": 4.14}, "fit": "4 cells of YPd₃(111) on 2 of Ti₃Ge(101), with [1-21] along [010], in 116.1 Å² and 176 atoms; the film is strained by +1.8% and −1.3% in the plane and −0.1% along its normal", "values": {"work_of_separation_J_per_m2": 3.29, "shortest_distance_across_A": 2.38, "contact_potential_eV": 0.41}, "standard_errors": {"work_of_separation_J_per_m2": 0.06, "contact_potential_eV": 0.16, "shortest_distance_across_A": 0.05}, "definitions": {"work_of_separation_J_per_m2": "The energy to part the interface into two relaxed slabs, with the film still strained.", "shortest_distance_across_A": "The shortest distance between an atom of the substrate and one of the film.", "contact_potential_eV": "The film's work function less the substrate's, on the bare faces that join.", "standard_errors": "Rough allowances for tied endings, a field in a slab, charge in r²SCAN's bands or a semimetal's gap on the k-mesh. They aren't statistical, and leave out the method's own error."}, "search": ["the learned potential PET-MAD, with D3's dispersion, relaxed 48 placings of 3 pairs of endings, and has a work of separation of 3.42 J/m² for this one", "Ti₃Ge ends, before relaxing and in one cell of its face, in Ti₂, TiGe at 0.8 Å, Ti₂Ge at 1.3 Å, Ti at 1.8 Å", "YPd₃ ends, before relaxing and in one cell of its face, in YPd₃, YPd₃ at 2.4 Å"], "other_endings": ["in the same DFT with Ti₃Ge ending in Ge, Ti₂ at 0.7 Å, Ti₃ at 1.2 Å, TiGe at 1.8 Å, which ranks 0.03 J/m² behind: contact potential +0.10 eV and work of separation 3.26 J/m², with a bare work function of 4.05 eV for Ti₃Ge and Pd–Ge nearest across (its joined cell's furthest atom, of Pd, moved 1.51 Å; less sure, for a rearranged joined cell)", "in the same DFT with Ti₃Ge ending in Ti, TiGe at 0.6 Å, Ti₂Ge at 1.1 Å, Ti at 1.6 Å (the cut goes through a plane of Ti₂, and leaves it partly filled, with Ti), which ranks 0.15 J/m² behind: contact potential +0.46 eV and work of separation 3.17 J/m², with a bare work function of 3.68 eV for Ti₃Ge and Pd–Ti nearest across (its joined cell's furthest atom, of Pd, moved 1.67 Å; less sure, for a rearranged joined cell)", "another pair of endings ties with the first, in this ranking or in the potential's alone, so its values could have come first"], "bonding": "shortest distance across 2.38 Å (Pd–Ti, the film's atom first); contacts within 1.17 times their covalent radii and 0.7 Å of both atoms' shortest: Pd–Ti 22.4 per nm² at 2.38–3.33 Å, Pd–Ge 4.3 per nm² at 2.55–2.81 Å, Y–Ge 3.4 per nm² at 2.94–3.26 Å, Y–Ti 4.3 per nm² at 2.96–3.47 Å", "structure": {"cell_A": [[-6.784, 7.596, 0.0], [-8.505, -7.596, 0.0], [0.0, 0.0, 38.4]], "symbols": "Ge Ti Ti Ti Ti Ti Ti Ge Ti Ti Ti Ge Ge Ti Ti Ti Ge Ti Ti Ti Ti Ti Ti Ge Ti Ti Ti Ge Ge Ti Ti Ti Ge Ti Ti Ti Ti Ti Ti Ge Ti Ti Ti Ge Ge Ti Ti Ti Ge Ti Ti Ti Ti Ti Ti Ge Ti Ti Ti Ge Ge Ti Ti Ti Ge Ti Ti Ti Ti Ti Ti Ge Ti Ti Ti Ge Ge Ti Ti Ti Ge Ti Ti Ti Ti Ti Ti Ge Ti Ti Ti Ge Ge Ti Ti Ti Y Pd Pd Pd Y Pd Pd Pd Y Pd Pd Pd Y Pd Pd Pd Y Pd Pd Pd Y Pd Pd Pd Y Pd Pd Pd Y Pd Pd Pd Y Pd Pd Pd Y Pd Pd Pd Y Pd Pd Pd Y Pd Pd Pd Y Pd Pd Pd Y Pd Pd Pd Y Pd Pd Pd Y Pd Pd Pd Y Pd Pd Pd Y Pd Pd Pd Y Pd Pd Pd Y Pd Pd Pd", "substrate_atoms": 96, "positions_from_the_learned_potential_A": [[-5.81, 1.2, 7.11], [-6.57, 6.83, 7.71], [-5.88, 3.69, 7.97], [-9.04, -5.47, 8.01], [-3.52, 1.73, 8.24], [-12.22, -0.87, 8.25], [-9.41, -2.64, 8.79], [-11.98, -3.38, 8.89], [-9.09, -0.04, 9.64], [-6.36, 0.89, 9.76], [-5.71, 5.64, 9.94], [-7.11, 3.4, 10.17], [-3.85, 0.54, 10.41], [-10.44, -4.94, 10.48], [-4.7, 2.99, 11.02], [-11.52, -2.05, 11.19], [-6.68, 7.16, 11.79], [-8.97, -2.58, 12.04], [-8.35, -5.49, 12.4], [-2.32, 0.44, 12.49], [-5.15, 0.26, 12.65], [-5.24, 5.11, 12.88], [-11.13, -4.26, 13.09], [-5.23, 2.66, 13.67], [-10.81, -1.68, 14.07], [-8.03, -0.73, 14.32], [-8.3, -3.55, 14.56], [-9.7, -5.81, 14.62], [-13.14, -0.94, 14.94], [-3.6, 1.05, 15.01], [-6.45, 1.41, 15.57], [-4.74, 4.1, 15.75], [-9.29, -1.91, 16.34], [-10.62, -4.12, 16.48], [-1.53, 0.54, 16.93], [-11.69, -1.06, 17.04], [-6.04, 6.26, 17.23], [-6.95, 3.51, 17.5], [-4.21, 1.83, 17.41], [-6.71, 1.09, 18.18], [-3.95, 4.4, 18.51], [-9.74, -2.27, 18.92], [-10.09, -5.08, 19.02], [-2.96, 0.34, 19.2], [-6.36, 4.92, 19.55], [-13.02, -0.48, 19.48], [-8.04, 0.03, 20.04], [-4.96, 2.29, 19.82], [-13.45, 1.2, 7.11], [-7.43, -0.76, 7.71], [-6.74, -3.9, 7.97], [-8.18, 2.13, 8.01], [-11.17, 1.73, 8.24], [-4.58, -0.87, 8.25], [-8.55, 4.96, 8.79], [-4.33, -3.38, 8.89], [-1.44, -0.04, 9.64], [-14.0, 0.89, 9.76], [-6.57, -1.96, 9.94], [-7.97, -4.2, 10.17], [-11.49, 0.54, 10.41], [-9.58, 2.66, 10.48], [-5.56, -4.61, 11.02], [-3.88, -2.05, 11.19], [-7.54, -0.43, 11.79], [-8.11, 5.01, 12.04], [-7.49, 2.11, 12.4], [-9.97, 0.44, 12.49], [-12.8, 0.26, 12.65], [-6.1, -2.49, 12.88], [-10.27, 3.34, 13.09], [-6.09, -4.94, 13.67], [-3.17, -1.68, 14.07], [-7.17, 6.87, 14.32], [-7.44, 4.05, 14.56], [-8.84, 1.78, 14.62], [-5.5, -0.97, 14.96], [-11.24, 1.08, 15.07], [-7.29, -6.16, 15.52], [-5.58, -3.55, 15.82], [-8.45, 5.58, 16.38], [-9.8, 3.41, 16.65], [-9.09, 0.65, 17.03], [-4.06, -1.14, 17.09], [-6.89, -1.3, 17.2], [-7.84, -4.0, 17.41], [-11.93, 1.79, 17.65], [-7.73, -6.45, 18.01], [-4.88, -3.33, 18.69], [-9.01, 5.36, 19.05], [-9.3, 2.55, 19.23], [-10.51, 0.18, 19.14], [-7.24, -2.52, 19.53], [-5.26, -0.68, 19.58], [-0.46, -0.16, 19.7], [-7.31, -5.24, 20.2], [-2.54, -1.96, 31.29], [-10.82, 0.89, 31.18], [-4.67, -3.86, 31.18], [-8.7, 2.78, 31.18], [-7.06, 3.09, 28.89], [-9.81, 4.05, 28.91], [-9.17, 1.18, 28.9], [-7.7, 5.94, 28.9], [-10.3, 2.44, 26.56], [-2.02, -0.4, 26.56], [-8.17, 4.34, 26.56], [-4.15, -2.3, 26.56], [-2.53, -2.0, 24.16], [-10.8, 0.85, 24.22], [-4.61, -3.93, 24.23], [-8.69, 2.79, 24.21], [-7.14, 3.11, 21.91], [-9.86, 4.06, 21.39], [-9.29, 1.35, 21.86], [-7.69, 5.93, 21.75], [-6.79, -5.76, 31.29], [-6.57, 4.68, 31.18], [-0.41, -0.06, 31.18], [-12.95, -1.01, 31.18], [-11.31, -0.71, 28.89], [-14.06, 0.25, 28.91], [-4.92, 4.97, 28.9], [-11.95, 2.14, 28.9], [-6.05, 6.24, 26.56], [-6.28, -4.2, 26.56], [-12.43, 0.54, 26.56], [-8.4, -6.1, 26.56], [-6.76, -5.77, 24.11], [-6.54, 4.68, 24.18], [-0.39, -0.1, 24.19], [-12.92, -1.02, 24.16], [-11.18, -0.79, 21.94], [-14.1, 0.19, 21.82], [-4.96, 5.04, 21.64], [-11.64, 2.0, 20.6], [-8.06, -0.06, 31.29], [-9.55, -4.81, 31.18], [-10.18, -1.96, 31.18], [-7.43, -2.91, 31.18], [-5.79, -2.61, 28.89], [-8.54, -1.64, 28.91], [-7.9, -4.52, 28.9], [-6.43, 0.24, 28.9], [-9.03, -3.25, 26.56], [-7.54, 1.49, 26.56], [-6.91, -1.35, 26.56], [-9.67, -0.4, 26.56], [-8.02, -0.06, 24.23], [-9.55, -4.9, 24.32], [-10.12, -2.0, 24.21], [-7.39, -2.94, 24.24], [-5.73, -2.81, 21.99], [-8.53, -1.64, 21.84], [-8.46, -4.17, 21.99], [-6.26, 0.22, 21.89], [-3.8, 3.74, 31.29], [-5.3, -1.01, 31.18], [-5.93, 1.84, 31.18], [-3.18, 0.89, 31.18], [-1.54, 1.19, 28.89], [-4.29, 2.15, 28.91], [-3.65, -0.72, 28.9], [-10.68, -3.56, 28.9], [-4.78, 0.54, 26.56], [-11.79, -2.3, 26.56], [-2.66, 2.44, 26.56], [-5.41, 3.39, 26.56], [-3.76, 3.79, 24.22], [-5.26, -1.07, 24.19], [-5.96, 1.85, 24.27], [-3.17, 0.82, 24.28], [-1.69, 1.27, 22.02], [-4.35, 2.11, 22.14], [-3.63, -0.75, 21.63], [-11.05, -3.61, 20.93]], "relaxed_positions_A": [[-5.81, 1.2, 7.11], [-6.57, 6.83, 7.71], [-5.88, 3.69, 7.97], [-9.04, -5.47, 8.01], [-3.52, 1.73, 8.24], [-12.22, -0.87, 8.25], [-9.41, -2.64, 8.79], [-11.98, -3.38, 8.89], [-9.09, -0.04, 9.64], [-6.36, 0.89, 9.76], [-5.71, 5.64, 9.94], [-7.11, 3.4, 10.17], [-3.85, 0.54, 10.41], [-10.44, -4.94, 10.48], [-4.7, 2.99, 11.02], [-11.52, -2.05, 11.19], [-6.68, 7.16, 11.79], [-8.97, -2.58, 12.04], [-8.35, -5.49, 12.4], [-2.32, 0.44, 12.49], [-5.15, 0.26, 12.65], [-5.24, 5.11, 12.88], [-11.13, -4.26, 13.09], [-5.23, 2.66, 13.67], [-10.81, -1.68, 14.07], [-8.03, -0.73, 14.32], [-8.3, -3.55, 14.56], [-9.7, -5.81, 14.62], [-13.15, -0.92, 14.94], [-3.62, 1.04, 15.03], [-6.47, 1.43, 15.59], [-4.76, 4.11, 15.76], [-9.29, -1.92, 16.37], [-10.62, -4.15, 16.51], [-1.59, 0.54, 16.94], [-11.69, -1.07, 17.07], [-6.01, 6.28, 17.24], [-6.93, 3.52, 17.5], [-4.21, 1.82, 17.48], [-6.77, 1.1, 18.22], [-4.0, 4.39, 18.46], [-9.76, -2.29, 18.96], [-10.14, -5.06, 19.08], [-2.96, 0.32, 19.25], [-6.36, 4.92, 19.57], [-13.04, -0.47, 19.56], [-8.09, 0.03, 20.08], [-5.07, 2.36, 19.86], [-13.45, 1.2, 7.11], [-7.43, -0.76, 7.71], [-6.74, -3.9, 7.97], [-8.18, 2.13, 8.01], [-11.17, 1.73, 8.24], [-4.58, -0.87, 8.25], [-8.55, 4.96, 8.79], [-4.33, -3.38, 8.89], [-1.44, -0.04, 9.64], [-14.0, 0.89, 9.76], [-6.57, -1.96, 9.94], [-7.97, -4.2, 10.17], [-11.49, 0.54, 10.41], [-9.58, 2.66, 10.48], [-5.56, -4.61, 11.02], [-3.88, -2.05, 11.19], [-7.54, -0.43, 11.79], [-8.11, 5.01, 12.04], [-7.49, 2.11, 12.4], [-9.97, 0.44, 12.49], [-12.8, 0.26, 12.65], [-6.1, -2.49, 12.88], [-10.27, 3.34, 13.09], [-6.09, -4.94, 13.67], [-3.17, -1.68, 14.07], [-7.17, 6.87, 14.32], [-7.44, 4.05, 14.56], [-8.84, 1.78, 14.62], [-5.5, -0.96, 14.96], [-11.25, 1.08, 15.08], [-7.32, -6.15, 15.57], [-5.6, -3.55, 15.85], [-8.44, 5.59, 16.41], [-9.82, 3.4, 16.66], [-9.12, 0.64, 17.04], [-4.07, -1.18, 17.1], [-6.88, -1.3, 17.23], [-7.84, -4.01, 17.45], [-11.99, 1.79, 17.67], [-7.81, -6.46, 18.08], [-4.94, -3.33, 18.68], [-9.03, 5.32, 19.1], [-9.32, 2.56, 19.28], [-10.54, 0.17, 19.16], [-7.26, -2.51, 19.55], [-5.3, -0.63, 19.64], [-0.48, -0.2, 19.8], [-7.32, -5.24, 20.25], [-2.54, -1.95, 31.34], [-10.82, 0.89, 31.24], [-4.67, -3.86, 31.24], [-8.7, 2.79, 31.24], [-7.06, 3.09, 28.95], [-9.81, 4.06, 28.96], [-9.17, 1.18, 28.96], [-7.7, 5.94, 28.96], [-10.3, 2.45, 26.61], [-2.03, -0.4, 26.61], [-8.18, 4.35, 26.61], [-4.15, -2.3, 26.61], [-2.53, -2.0, 24.23], [-10.79, 0.85, 24.26], [-4.6, -3.93, 24.27], [-8.69, 2.78, 24.25], [-7.14, 3.13, 21.99], [-9.84, 4.06, 21.41], [-9.27, 1.35, 21.9], [-7.7, 5.93, 21.82], [-6.79, -5.75, 31.34], [-6.57, 4.69, 31.24], [-0.42, -0.06, 31.24], [-12.95, -1.01, 31.24], [-11.31, -0.71, 28.95], [-14.06, 0.26, 28.96], [-4.92, 4.98, 28.96], [-11.95, 2.14, 28.96], [-6.05, 6.25, 26.61], [-6.28, -4.2, 26.61], [-12.43, 0.55, 26.61], [-8.4, -6.1, 26.61], [-6.75, -5.79, 24.2], [-6.53, 4.68, 24.22], [-0.39, -0.11, 24.25], [-12.91, -1.03, 24.21], [-11.18, -0.79, 22.0], [-14.08, 0.18, 21.89], [-4.95, 5.04, 21.68], [-11.65, 1.99, 20.69], [-8.06, -0.06, 31.34], [-9.56, -4.81, 31.24], [-10.19, -1.96, 31.24], [-7.44, -2.91, 31.24], [-5.79, -2.61, 28.95], [-8.55, -1.64, 28.96], [-7.9, -4.52, 28.96], [-6.43, 0.24, 28.96], [-9.04, -3.25, 26.61], [-7.54, 1.5, 26.61], [-6.91, -1.35, 26.61], [-9.67, -0.4, 26.61], [-8.02, -0.06, 24.3], [-9.54, -4.89, 24.38], [-10.11, -2.0, 24.25], [-7.37, -2.95, 24.28], [-5.72, -2.84, 22.03], [-8.5, -1.64, 21.88], [-8.47, -4.18, 22.04], [-6.3, 0.21, 21.92], [-3.81, 3.74, 31.34], [-5.3, -1.01, 31.24], [-5.93, 1.84, 31.24], [-3.18, 0.89, 31.24], [-1.54, 1.19, 28.95], [-4.29, 2.16, 28.96], [-3.65, -0.72, 28.96], [-10.69, -3.55, 28.96], [-4.78, 0.55, 26.61], [-11.8, -2.3, 26.61], [-2.66, 2.45, 26.61], [-5.42, 3.4, 26.61], [-3.76, 3.78, 24.27], [-5.26, -1.06, 24.22], [-5.95, 1.85, 24.31], [-3.18, 0.83, 24.33], [-1.67, 1.25, 22.1], [-4.35, 2.09, 22.14], [-3.66, -0.74, 21.69], [-11.02, -3.61, 20.99]], "largest_force_eV_per_A": 0.034}, "notes_on_the_results": {"warnings": ["The joined cell has rearranged, moving an atom of Ti in Ti₃Ge by 1.5 Å and an atom of Pd in YPd₃ by 1.3 Å, and another search could end elsewhere."]}, "run_times": ["structure search with the learned potential PET-MAD and D3 (176 atoms): 445 s on 16 vCPUs (AMD EPYC).", "r²SCAN+rVV10 relaxation of a slab in our DFT code, 7 runs (80 to 176 atoms): 45 to 1,152 s each on 16 vCPUs (AMD EPYC).", "r²SCAN+rVV10 single point of a slab in our DFT code, 3 runs (176 atoms): 403 to 758 s each on 60 vCPUs (AMD EPYC, Intel Xeon).", "r²SCAN+rVV10 single point of a slab in our DFT code, 4 runs (80 to 96 atoms): 187 to 260 s each on 16 vCPUs (AMD EPYC)."]}